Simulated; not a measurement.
{"formula": "Rb3Zn2VF9", "space_group": "P-3m1", "property": "magnetic ground state among collinear orders", "method": {"name": "r²SCAN+U (U = 1 eV on V)", "program": "dft", "known_error": "On oxides and halides with a U in our tests, it told rightly whether a magnet has a net moment or is an antiferromagnet in 158 of 184, missed measured ordered moments by 0.3 μB on average, and gave an order to 10 of 11 that really have none. Its competing phases and elements may have used any of our builds. Put on one zero, their energies agreed within 0.13 meV per atom in nine of ten, but about one magnetic run in fifty ended in another state."}, "notes": ["The moments are spins alone, and a site's is that within a sphere whose radius is about 0.4 of its atom's shortest bond.", "In our tests on five chlorides and bromides, the gap in r²SCAN with a U was up to 1.5 eV too narrow. We have tested no fluoride, whose gap may be several eV too narrow."], "caution": "Some of these results are doubtful; see the notes after them.", "values": {"magnetic_order": "ferromagnetic", "kind_of_order_is_decided_in_this_method": false, "net_moment_μB_per_formula_unit": 3.0, "magnetisation_T": 0.17, "site_moments_μB": {"V": 2.29}}, "structure": {"cell": {"a": 5.844, "c": 7.159}, "sites": [["Rb", "1a", 0, 0, 0], ["Rb", "2d", "1/3", "2/3", 0.3329], ["Zn", "2d", "1/3", "2/3", 0.836], ["V", "1b", 0, 0, 0.5], ["F", "3e", 0.5, 0, 0], ["F", "6i", 0.1691, 0.8309, 0.67]], "relaxed_in": "r²SCAN+U (U = 1 eV on V)", "starting_structure": "a calculated one from the Alexandria database"}, "ground_state": {"method": "r²SCAN+U", "program": "dft", "energy_above_hull_meV_per_atom": 1}, "notes_on_the_results": {"notes": ["The lowest orders that were compared lie within 1 meV per magnetic atom of each other, so in this method the crystal would order only below about 10 K, if at all, unless other pairs of spins couple more strongly.", "The magnetic order is undecided, since the lowest states are too close to rank with confidence. One of them has opposed spins and no net moment, and the values are for another.", "This is the lowest state found from five collinear starts. With the full k-points, and relaxed only where that promised a gain, the best other state, in which the share of V–V pairs that are opposed is 2/3 at 5.84 Å and all at 7.16 Å, lies within 0.1 meV per V of it. The gap depends on the order: in r²SCAN+U and on the same k-points, another state, with opposed spins and no net moment, has a gap that is 0.07 eV wider."]}}